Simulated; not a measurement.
{"formula": "Ca4As2S", "space_group": "I-42d", "property": "surface energy and band edges", "of": {"face": "(1 0 0)", "termination": "half a plane of S, with 2 Ca at 0.61 Å beneath it as cut"}, "method": {"name": "r²SCAN on a slab, with HSE06 for the band edges that are marked so", "program": "dft", "known_error": "In our tests on ten faces, ionisation energies were on average 0.4 eV off in HSE06 and 0.8 in r²SCAN, and up to 1.1 and 1.7 too low (MgO), and seven faces' affinities 0.3 and 0.4 eV off on average, and up to 0.9 and 1.2; the surface energy is untested."}, "notes": ["The band edges are the crystal's own, and leave out the face's states in the gap.", "The cut leaves half of one plane on each side, and a face that ends in a whole plane can have very different values.", "The cut breaks 10.2 Ca–As (2.91 to 3.26 Å) and 10.2 Ca–S (2.89 to 3.26 Å) bonds per nm², for the two new faces together.", "The slab is bare and stoichiometric. A learned potential (PET-OMat) chose its cut and starting positions, from which r²SCAN relaxed it, with its middle held. A reconstruction may have been missed.", "The remaining notes are on the crystal's structure and ground state.", "The gap in r²SCAN is typically 20 to 30% too narrow, by our tests."], "structure": {"cell": {"a": 8.803, "c": 8.877}, "sites": [["Ca", "16e", 0.0694, 0.1849, 0.3102], ["As", "8d", 0.3679, 0.25, 0.125], ["S", "4a", 0, 0, 0]], "relaxed_in": "r²SCAN", "starting_structure": "a calculated one from the Alexandria database", "slab": {"atoms": 70, "thickness_A": 22.0, "surface_cell": {"a": 8.8, "b": 8.88, "gamma": 90.0}}}, "values": {"surface_energy_J_per_m2": 0.72, "ionisation_energy_eV": 3.81, "electron_affinity_eV": 1.79, "ionisation_energy_hse06_eV": 3.99, "electron_affinity_hse06_eV": 1.63, "gap_at_face_eV": 1.82, "empty_surface_states_below_conduction_bottom_eV": 0.2, "tensile_surface_stress_averaged_over_directions_N_per_m": 0.4, "outer_atoms_move_out_from_slab_middle_A": {"S": -0.2}}, "ground_state": {"method": "r²SCAN", "program": "dft", "energy_above_hull_meV_per_atom": 17, "magnetic_order": "none"}, "notes_on_the_results": {"notes": ["Another cut of this face gives 0.66 J/m², as the mean of its two sides."]}, "run_times": {"this_property": ["The learned potential PET-OMat, first guess at the structure, which DFT may not use (14 atoms): 6 s on 4 vCPUs (AMD EPYC).", "The learned potential PET-OMat, screening and relaxations of candidate slabs, 4 runs (at most 128 atoms): from 66 s (1 face) to 5.0 min (12 faces) on 16 vCPUs, summing to 8.5 min.", "r²SCAN single point, 31 runs: from 9 s (28 atoms, 36 k-points) to 7.6 min (84 atoms, 32 k-points, cell with vacuum) on 16 vCPUs, summing to 56 min.", "r²SCAN single point, 5 runs: from 12 s (14 atoms, 36 k-points) to 76 s (42 atoms, 4 k-points, cell with vacuum) on 4 vCPUs (Intel Xeon), summing to 2.7 min.", "r²SCAN relaxation in a fixed cell, 8 runs (cell with vacuum): from 15 s (42 atoms, 4 k-points, 5 steps) to 8.6 min (140 atoms, 6 k-points, 7 steps) on 16 vCPUs, summing to 16 min.", "r²SCAN single point with band energies, 5 runs (cell with vacuum): from 96 s (70 atoms, 9 k-points, bands at 20 k-points) to 14 min (140 atoms, 8 k-points, bands at 17 k-points) on 16 vCPUs, summing to 25 min.", "r²SCAN single point with band energies (14 atoms, 3×3×3 k-mesh, bands at 1 k-point): 8 s on 4 vCPUs (Intel Xeon).", "HSE06 single point with band energies (14 atoms, 3×3×3 k-mesh, bands at 1 k-point): 13 s on 16 vCPUs (AMD EPYC).", "HSE06 single point, 4 runs (cell with vacuum): from 41 s (42 atoms, 4 k-points) to 8.9 min (56 atoms, 6 k-points) on 16 vCPUs, summing to 13 min.", "r²SCAN single point, 4 runs: from 9 s (14 atoms, 54 k-points) to 4.1 min (42 atoms, 9 k-points, cell with vacuum) on 4 vCPUs, summing to 8.1 min.", "r²SCAN relaxation in a fixed cell, 2 runs (42 atoms, 4 k-points, cell with vacuum): 69 s (5 steps) and 79 s (4 steps) on 4 vCPUs.", "Together these used 32 vCPU-hours.", "These runs were for 9 cuts of its faces together."]}}